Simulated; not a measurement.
{"formula": "CsRb(SeH)2", "space_group": "I4/m", "property": "relaxed structure and formation energy", "method": {"name": "r²SCAN+rVV10", "program": "dft"}, "notes": ["A learned potential took the relaxation's first steps, and DFT finished it. No distortion of lower symmetry was looked for, except any that an order of spins or orbitals brings, so the crystal may be unstable against one.", "The hull is built from a list of measured and predicted phases of these elements, in the same method. Most of those were relaxed by a learned potential and then loosely by DFT, which in a few left the potential's cell as it was.", "The formation energy leaves out zero-point energy, which matters with so much hydrogen.", "The formation energy is relative to bcc Cs, bcc Rb, H₂ molecules and trigonal Se.", "Our list of phases has no other structure of this formula, so none was compared.", "The gap in r²SCAN+rVV10 is typically 20 to 30% too narrow, by our tests."], "values": {"formation_energy_eV_per_atom": -0.859, "energy_above_hull_meV_per_atom": 7, "cohesive_energy_eV_per_atom": 2.81, "band_gap_eV": 3.41, "gap_is_direct": true, "least_direct_gap_eV": 3.41, "density_g_per_cm3": 4.0, "volume_Å3_per_atom": 26.21, "magnetic_order": "none", "dimensions_of_bonding": 3, "is_polar": false, "nearest_neighbours_Å": {"H–Se": 1.49, "Rb–Se": 3.64, "Cs–Se": 3.68}, "neighbours": {"Cs": "8 Se (4 at 3.68 and 4 at 3.76 Å) [CsSe₈ cube]", "Rb": "8 Se (4 at 3.64 and 4 at 3.80 Å) [RbSe₈ cube]", "H": "1 Se at 1.49 Å, facing 1 Se at 2.72 Å (Se–H···Se 178°)", "Se": "1 H at 1.49 Å, 4 Rb (2 at 3.64 and 2 at 3.80 Å) and 4 Cs (2 at 3.68 and 2 at 3.76 Å)"}, "lowest_mixture_of_other_formulas": [{"formula": "CsSeH", "space_group": "I4/m", "share_of_atoms": 0.5, "formation_energy_eV_per_atom": -0.891, "structure_is_by_analogy": true}, {"formula": "RbSeH", "space_group": "I4/m", "share_of_atoms": 0.5, "formation_energy_eV_per_atom": -0.84, "structure_is_from": "our own calculations"}], "energy_above_that_mixture_meV_per_atom": 7}, "structure": {"cell": {"a": 8.267, "c": 9.203}, "sites": [["Cs", "4d", 0, 0.5, 0.25], ["Rb", "4e", 0, 0, 0.2431], ["H", "8h", 0.2504, 0.4216, 0], ["Se", "8h", 0.242, 0.7503, 0]], "relaxed_in": "r²SCAN+rVV10", "before_relaxation": {"source": "a calculated one, made by putting other elements into a structure from the Materials Project or the Crystallography Open Database and relaxing it with the learned potential PET-OMat", "space_group": "I4/m", "cell": {"a": 8.522, "c": 9.377}, "sites": [["Cs", "4d", 0, 0.5, 0.25], ["Rb", "4e", 0, 0, 0.2353], ["H", "8h", 0.2524, 0.417, 0], ["Se", "8h", 0.241, 0.7488, 0]]}}, "notes_on_the_results": {"notes": ["No moments survive from a start with parallel spins.", "The band gap is direct, at Γ."], "on_the_method": {"known_error": "On compounds with a large volume per atom in our tests, it missed measured formation enthalpies by 0.06 eV per atom and volumes by 1.7% on average. Its competing phases and elements may have used any of our builds. Put on one zero, their energies agreed within 0.13 meV per atom in nine of ten, but about one magnetic run in fifty ended in another state."}}, "run_times": {"relaxation_and_ground_state": ["The learned potential PET-MAD, first guess at the structure, which DFT may not use (12 atoms): 9 s on 4 vCPUs (Intel Xeon).", "r²SCAN+rVV10 single point, 2 runs (12 atoms): 22 s (5×5×5 k-mesh) and 29 s (3×3×3 k-mesh, spin-polarised) on 4 vCPUs (Intel Xeon).", "r²SCAN+rVV10 relaxation (12 atoms, 3×3×3 k-mesh, 5 steps): 20 s on 4 vCPUs (Intel Xeon).", "r²SCAN+rVV10 single point with band energies (12 atoms, 3×3×3 k-mesh, bands at 44 k-points): 4 s on 16 vCPUs (AMD EPYC).", "r²SCAN+rVV10 single point with band energies (12 atoms, 3×3×3 k-mesh, bands at 3 k-points): 8 s on 4 vCPUs (Intel Xeon).", "Together these used 6.9 vCPU-minutes."]}}